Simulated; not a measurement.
{"formula": "TlHgBr3", "space_group": "P2_1/m", "property": "orbital make-up of the electronic states", "method": {"name": "r²SCAN+rVV10, with Löwdin's projections of the states", "program": "our DFT code", "known_error": "In our tests on 61 crystals, our DFT code and VASP agreed within 0.05 eV on a centre and 1 point on a share nine times in ten, but another choice of orbitals often changes a share by 10 to 60% of itself, and typically moves a centre by 0.1 eV, or by 0.3 for an early metal's d and 0.7 for a metal's p."}, "notes": ["Our DFT code projects the states on free atoms' orbitals, made orthogonal by Löwdin's method, and our own script averages over energy, so counts and shares are approximate.", "A shell's centre is the mean energy of the middle 80% of its filled states, over all its element's atoms, and its marks are the means around their 10% and 90% points. Its count includes its share of the bonds, so a formally empty shell has one too.", "Energies are from the valence-band top, and states are counted down to −17 eV. A shell may have gaps between its marks, so its centre is a mean and needn't be a level. Weight in a distant band can pull a mark far out, and the centre too.", "The shares of the highest filled and the lowest empty state are means over any states that are degenerate with them. Those within 0.3 eV can differ, since a flatter band nearby can outweigh that state.", "These states are calculated without spin–orbit coupling, which would split Br 4p, Hg 5d and Tl 6p.", "The remaining notes are on the crystal's structure and ground state.", "Without spin–orbit coupling, the gap in r²SCAN+rVV10 of a halide of Tl or Pb is typically about 10% too narrow."], "caution": "Some of these results are doubtful; see the notes after them.", "structure": {"cell": {"a": 8.461, "b": 4.592, "c": 8.618, "beta": 100.97}, "sites": [["Tl", "2e", 0.2286, 0.25, 0.329], ["Hg", "2e", 0.346, 0.25, 0.8083], ["Br", "2e", 0.0496, 0.25, 0.8077], ["Br", "2e", 0.6486, 0.25, 0.908], ["Br", "2e", 0.6435, 0.25, 0.4002]], "relaxed_in": "r²SCAN+rVV10", "starting_structure": "a calculated one from the Alexandria database"}, "values": {"filled_shells": {"Tl 6s": {"electrons_per_atom": 2.0, "centre_eV": -3.33, "lower_mark_eV": -4.7, "upper_mark_eV": -0.3}, "Tl 6p": {"electrons_per_atom": 0.8, "centre_eV": null, "lower_mark_eV": null, "upper_mark_eV": -1.1}, "Hg 5d": {"electrons_per_atom": 9.9, "centre_eV": -5.88, "lower_mark_eV": -6.4, "upper_mark_eV": -4.7}, "Br 4p": {"electrons_per_atom": 5.5, "centre_eV": -1.67, "lower_mark_eV": -4.2, "upper_mark_eV": -0.5}}, "shares_within_0.3_eV_of_the_valence_band_top_percent": {"Br 4p": 74, "Tl 6s": 21, "Hg 5d": 4, "Tl 6p": 1, "the rest": 1}, "shares_within_0.3_eV_of_the_conduction_band_bottom_percent": {"Br 4p": 32, "Tl 6p": 15, "Hg 5d": 2, "Tl 6s": 1, "the rest": 51}, "shares_of_the_highest_filled_state_percent": {"Br 4p": 76, "Tl 6s": 17, "Hg 5d": 6, "the rest": 1}, "shares_of_the_lowest_empty_state_percent": {"Br 4p": 30, "Tl 6p": 19, "Hg 5d": 2, "Tl 6s": 1, "the rest": 48}}, "ground_state": {"method": "r²SCAN+rVV10", "program": "our DFT code", "energy_above_hull_meV_per_atom": 24, "magnetic_order": "none"}, "notes_on_the_results": {"notes": ["Part of Tl 6p lies far down, among the s bands, which pull its lower mark down to −14.2 eV, and can pull its centre too, which comes out at −4.35 eV, so neither is given as a value.", "The rest of the states lies in shells that aren't named, such as most elements' outer s, or in no orbital, as between the atoms. At the conduction-band bottom it is so large that the named shells are a poor description. Most metals' empty p shells aren't projected on, so their neighbours' counts and shares take in part of that weight.", "The remaining notes are on the crystal's structure and ground state.", "The crystal lies 24 meV per atom above another structure of this formula, one built by analogy with a form of TlCdBr₃, in space group Pnma."]}, "run_times": {"this_property": ["Our DFT code, r²SCAN+rVV10 single point with density of states (10 atoms, 54 k-points, 588-point k-mesh for the density of states): 20 s on 16 vCPUs (AMD EPYC)."]}}